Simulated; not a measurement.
{"formula": "Bi3(TeO6)(BO3)", "space_group": "P6_3", "property": "the band gap as a Kohn–Sham gap plus an explicit derivative discontinuity", "method": {"name": "the GLLB-SC potential, starting from the crystal as relaxed in r²SCAN", "program": "GPAW 26.7.0", "run_in": "GLLB-SC", "in_general": "Kuisma and colleagues' potential (2010) models exact exchange, and jumps when an electron is added. It runs self-consistently on the ground state's structure, in any antiferromagnetic order, without spin–orbit coupling. Against measured gaps (Tran and Blaha's list, 2017), at measured cells, ours err by 0.35 eV without bias for 29 common s–p semiconductors. They average 0.8 eV too high for 19 wide-gap insulators, and 0.9 too low for four copper(I) compounds. GPAW gives the levels and the discontinuity, and our own scripts find the band edges. Any check in JDFTx uses pseudopotentials from an atomic solver of our own, since it can't read GPAW's files."}, "values": {"band_gap_in_GLLB-SC_in_eV": 4.71, "excess_of_the_least_direct_gap_over_the_band_gap_in_GLLB-SC_in_eV": 0.16}, "structure": {"cell": {"a": 8.798, "c": 5.87}, "sites": [["Bi", "6c", 0.0491, 0.3466, 0], ["B", "2a", 0, 0, 0.1851], ["Te", "2b", "1/3", "2/3", 0.5275], ["O", "6c", 0.079, 0.1799, 0.6798], ["O", "6c", 0.1249, 0.5842, 0.7161], ["O", "6c", 0.2141, 0.7538, 0.3395]], "relaxed_in": "r²SCAN", "starting_structure": "a measured one from the Crystallography Open Database"}, "notes_on_the_results": {"notes": ["Band gap in GLLB-SC, by GPAW, on the structure that r²SCAN gave: 4.71 eV, indirect, from a point near k = (0, 0, 0.16) to a point near k = (0, 0, 0.38). At their nearest, the two edges' k-points lie 0.23 Å⁻¹ apart. The least direct gap is 4.87 eV, at a point near k = (0, 0, 0.29). Here k is in the reciprocal axes of the conventional cell.", "The Kohn–Sham levels lie 3.55 eV apart, and the derivative discontinuity raises the empty ones by 1.17 eV.", "Band gap in r²SCAN itself, by our DFT code in the ground state: 3.33 eV, indirect, from a point near k = (0, 0, 0.16) to Γ."]}, "run_times": {"this_calculation": ["GPAW, GLLB-SC ground state and band-edge search (28 atoms, 36 k-points): 22 min on 16 vCPUs (AMD EPYC)."]}}